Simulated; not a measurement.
{"formula": "Ce2Ni3OsSi4", "space_group": "P-4m2", "property": "magnetic ground state among collinear orders", "method": {"name": "r²SCAN", "program": "dft", "known_error": "On compounds of Ce, Yb and the actinides in our tests, it told rightly whether a magnet has a net moment or is an antiferromagnet in 29 of 41, and gave moments to 30 of 43 that have no magnetic order. Its competing phases and elements may have used any of our builds. Put on one zero, their energies agreed within 0.13 meV per atom in nine of ten, but about one magnetic run in fifty ended in another state."}, "notes": ["The moments are spins alone, and a site's is that within a sphere whose radius is about 0.4 of its atom's shortest bond.", "The values with spin–orbit coupling rest on a further run, with no atom moved and the spins started along c. All the others leave it out.", "r²SCAN leaves the 4f electron of trivalent Ce at the Fermi level, which can make an insulator a metal. A partly filled 4f shell has several states in r²SCAN, and a calculation can end in one that is up to 0.1 eV per atom above the lowest.", "r²SCAN can give a metal moments that are too large, or that the real one lacks, and can choose the wrong order.", "The moment on Ce is the spin alone, without the orbital moment, which opposes the spin and is usually larger."], "caution": "Some of these results are doubtful; see the notes after them.", "values": {"magnetic_order": "antiferromagnetic", "kind_of_order_is_decided_in_this_method": true, "net_moment_μB_per_formula_unit": 0.0, "site_moments_μB": {"Ce": [0.59, -0.59], "Os": [0.04, -0.04, 0.0]}, "with_spin_orbit": {"sizes_of_spin_moments_μB": {"Ce": 0.55}}, "without_it_on_the_same_k_points": {"sizes_of_spin_moments_μB": {"Ce": 0.6}}, "list_of_orders": [{"order": "the ground state's order (spins opposed in half of the Ce–Ce pairs at 4.02 Å, half at 5.48 Å and half at 5.73 Å)", "energy_meV_per_magnetic_atom": -4.8}, {"order": "spins opposed in none of the Ce–Ce pairs at 4.02 Å, all at 5.48 Å and none at 5.73 Å", "energy_meV_per_magnetic_atom": -0.7}, {"order": "parallel spins", "energy_meV_per_magnetic_atom": 0}, {"order": "spins opposed in all of the Ce–Ce pairs at 4.02 Å, half at 5.48 Å and half at 5.73 Å", "energy_meV_per_magnetic_atom": 1.9}]}, "structure": {"cell": {"a": 4.02, "c": 9.672}, "sites": [["Ce", "2g", 0, 0.5, 0.257], ["Ni", "1a", 0, 0, 0], ["Ni", "2g", 0, 0.5, 0.6211], ["Os", "1b", 0.5, 0.5, 0], ["Si", "1c", 0.5, 0.5, 0.5], ["Si", "1d", 0, 0, 0.5], ["Si", "2g", 0, 0.5, 0.8667]], "relaxed_in": "r²SCAN", "starting_structure": "a calculated one from the Alexandria database"}, "ground_state": {"method": "r²SCAN", "program": "dft", "energy_above_hull_meV_per_atom": 0}, "notes_on_the_results": {"notes": ["By their coarse meshes of k-points, the list's energies can be several meV off.", "Spins are opposed in half of the Ce–Ce pairs at 4.02 Å and in half at 5.49 Å.", "This is the lowest state found from nine collinear starts. The list's distances and energies, per Ce, are from rougher runs with fewer k-points, on the structure relaxed from parallel spins. With the two compared states relaxed and with the full k-points, this state lies 4.0 meV per Ce below parallel spins. The list leaves out further states, from +8.3 up."]}}